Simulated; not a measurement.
{"material": "amorphous SiO₂/largely crystalline HfO₂ with an oxide layer of 75% Sr and 25% Ti", "family": "dipole layers between amorphous silica and largely crystalline hafnia", "design": {"dopant": "Ti", "codopant": "Sr", "share": 75}, "added_cations_1e14_per_cm2": {"Sr": 5.44, "Ti": 1.81}, "method": "Learned potentials made this structure. NEP89 quenched the two films, and PET-MAD relaxed them, and then, with every mass set to 25 u, melted the middle of the stack at 5000 K, held it at 3200 K for 4.5 ps, cooled it to 1400 K in 9 ps and then to 100 K, and relaxed it. r²SCAN at 500 eV (PAW, Γ point, dipole correction) then relaxed it for up to 12 steps, towards 0.12 eV/Å. Atoms tagged 0 stayed where the potentials put them, and those tagged 2 moved as one body. The undoped stacks' and crystalline oxides' values were calculated beforehand in the DFT code, with the same PAW files. A threshold shift is the vacuum step of a blank, which is the same stack with a layer of HfO₂, less this stack's.", "check_against_measurements": "This method missed its check: for six elements, differences between mean shifts were 0.32 V off, where 0.25 was allowed and predicting no change gives 0.44. That supports a large change's direction, and not its size. The other quantities are unchecked. Measured with Sr alone, in other stacks: the most negative of five caps of unknown dose (Kirsch et al., Applied Physics Letters, 2008), whose shifts were 0.25 to 0.6 V in size (Sivasubramani et al., VLSI Symposium 2007). Measured with Ti alone, in other stacks: about +0.25 V for 1 nm of its oxide (Maeng et al., Applied Physics Letters 96, 082905, 2010).", "limits": "There is no silicon channel, gate metal or fixed charge, and the layer was put at the interface by hand. The potentials have no explicit long-range electrostatics. PET-MAD's energies favour large dipoles more than r²SCAN's do, so it probably exaggerates differences between layers. The slab's free faces can set its gap. The melt's height is fixed by an assumed volume for each oxide, which the added thickness mostly repeats.", "note": "This is one small glass. Its step scatters from glass to glass by 0.6 to 1.2 V, depending on the layer, so only the mean of many is a prediction. A state's shares are as the DFT code divides it among the atoms, and another division would give other shares.", "zero_of_the_shifts": "The blank only adds HfO₂ to HfO₂, which should shift nothing, yet its vacuum step lies 0.26 ± 0.05 V from that of the stack with no layer, for an unknown cause. So the zero of these shifts is unsure by about that much, and those from the blank were mostly more negative than the measured ones.", "threshold_shift_of_all_cells_V": {"mean": -0.927, "standard_error": 0.08, "cells": 128, "mean_from_the_stack_with_no_layer": -0.662}, "r2SCAN": {"vacuum_step_hafnia_less_silica_eV": -1.762, "slab_gap_eV": 3.316, "highest_filled_state_shares": {"O": 0.93, "Si": 0.05, "Hf": 0.0, "Sr": 0.02, "Ti": 0.0}, "lowest_empty_state_shares": {"O": 0.27, "Si": 0.01, "Hf": 0.18, "Sr": 0.05, "Ti": 0.49}, "threshold_shift_V": -0.062, "largest_force_left_eV_per_angstrom": 0.106, "dopants": {"Sr": {"effective_coordination_number": 5.56, "oxygen_bond_angstrom": 2.556, "share_of_its_oxygens_on_Si": 0.41, "share_of_its_oxygens_on_Hf": 0.69}, "Ti": {"effective_coordination_number": 4.16, "oxygen_bond_angstrom": 1.856, "share_of_its_oxygens_on_Si": 0.22, "share_of_its_oxygens_on_Hf": 0.67}}, "Si_O_Si_bridges": 42, "oxygens_on_one_Si": 12, "O_O_bonds": 0}, "structure_from_the_learned_potentials": {"cell_angstrom": [10.5, 10.5, 29.0], "elements": "O Si O O O O O O Si Si O O O Si O O O Si O O Si O O O Si Si O Si Si Si Si O O O O O O Si Si O Si O Si O O O O O Si Si O O O Si O O O Si O O Si O Si O O Si Si O O O O O Hf O O O Hf O O O O O O O O O Hf O Hf O O O O O O O Hf O O O O O Hf O Hf O O O Hf O Hf Hf Hf O O O Hf O Hf Hf O O O Hf Hf O Hf O Hf O O Hf O O O Hf O Hf Hf Hf O Hf O O O Sr O O Sr O Ti O O O O Sr O Sr Sr Sr Ti O", "tags": "110000110001111101010001101100011000100010010101110001001001010101101000212111222211222212122122111221111212222212121111211221222122111112122111111111111111111111", "positions_angstrom": [[1.046, 4.476, 11.243], [0.839, 1.006, 9.348], [7.84, 9.416, 5.734], [8.157, 5.403, 7.523], [1.144, 0.239, 5.981], [3.814, 4.537, 5.721], [5.198, 5.997, 10.102], [6.718, 0.778, 9.8], [5.002, 1.686, 6.256], [2.759, 5.348, 6.684], [5.724, 2.92, 5.51], [5.972, 8.621, 10.394], [4.262, 10.388, 9.679], [3.114, 9.724, 10.608], [4.336, 4.383, 12.331], [5.002, 7.004, 12.418], [7.448, 3.324, 9.032], [10.005, 5.017, 11.422], [1.737, 1.59, 8.103], [3.227, 9.916, 12.187], [8.158, 5.497, 5.896], [0.932, 2.723, 5.783], [3.029, 6.828, 6.102], [9.244, 4.935, 9.957], [0.72, 5.267, 16.468], [9.995, 9.21, 8.786], [9.778, 8.633, 10.274], [1.369, 2.911, 11.538], [6.322, 9.556, 6.3], [4.019, 7.942, 6.718], [8.679, 4.283, 8.574], [2.887, 2.596, 11.087], [10.288, 6.59, 11.796], [1.177, 5.092, 6.583], [6.14, 9.698, 7.918], [0.122, 8.522, 5.738], [10.362, 8.87, 12.935], [4.744, 5.787, 8.58], [5.435, 4.437, 5.965], [9.903, 0.354, 8.836], [4.697, 5.616, 13.306], [5.652, 0.36, 5.64], [0.051, 3.935, 6.361], [3.466, 5.954, 14.269], [9.838, 3.474, 7.755], [4.561, 1.908, 12.984], [8.956, 8.503, 7.774], [1.716, 10.345, 10.12], [9.472, 8.039, 11.785], [6.243, 2.241, 9.209], [4.578, 7.365, 8.155], [5.369, 8.294, 5.886], [9.338, 4.465, 5.407], [4.928, 7.451, 10.833], [8.583, 6.984, 5.496], [2.973, 9.179, 6.627], [7.983, 7.897, 12.225], [1.333, 9.26, 6.585], [5.412, 1.902, 7.802], [5.328, 2.855, 10.406], [9.041, 8.372, 6.152], [3.395, 8.051, 10.584], [1.845, 1.586, 6.483], [10.153, 6.466, 16.166], [5.596, 4.886, 7.527], [4.356, 2.868, 11.701], [5.82, 9.963, 9.464], [3.397, 1.702, 6.074], [10.273, 2.316, 16.23], [3.217, 5.222, 8.267], [0.969, 8.95, 8.141], [6.674, 5.241, 5.266], [6.492, 7.867, 23.307], [2.487, 9.31, 14.724], [10.448, 6.128, 23.681], [8.006, 8.144, 17.972], [9.923, 2.99, 14.272], [3.325, 0.954, 18.069], [2.39, 9.624, 23.728], [5.195, 9.616, 23.677], [2.708, 4.369, 21.904], [10.489, 4.38, 21.718], [0.795, 2.378, 19.142], [10.374, 4.646, 17.81], [2.39, 6.118, 23.722], [7.964, 0.87, 21.916], [6.49, 0.867, 23.304], [7.636, 9.62, 23.734], [8.842, 6.21, 17.695], [10.495, 0.871, 21.721], [10.316, 7.362, 18.647], [10.44, 2.631, 23.671], [2.714, 0.869, 21.913], [3.461, 9.821, 20.134], [5.245, 7.861, 21.719], [7.967, 7.874, 21.923], [4.693, 9.665, 18.625], [5.918, 0.764, 17.95], [2.221, 5.32, 17.086], [5.238, 4.366, 21.711], [2.384, 2.623, 23.723], [6.151, 2.378, 19.805], [7.494, 0.839, 19.601], [1.127, 10.134, 18.579], [3.878, 0.159, 13.944], [10.497, 7.885, 21.728], [3.024, 1.191, 15.47], [7.961, 4.375, 21.911], [3.828, 6.118, 22.194], [7.631, 2.62, 23.722], [9.079, 6.124, 22.207], [1.241, 4.372, 23.301], [7.137, 8.009, 19.773], [5.244, 0.863, 21.716], [5.415, 7.735, 18.824], [5.193, 6.112, 23.673], [9.88, 9.199, 18.225], [8.694, 0.776, 17.997], [2.11, 0.958, 19.734], [6.994, 4.221, 19.746], [5.189, 2.619, 23.67], [0.731, 4.411, 15.092], [0.222, 9.637, 16.253], [1.246, 7.874, 23.311], [1.241, 0.873, 23.305], [7.911, 4.033, 17.937], [3.83, 9.62, 22.2], [7.636, 6.117, 23.732], [9.074, 2.624, 22.198], [8.635, 2.639, 20.074], [10.446, 9.632, 23.692], [3.825, 2.62, 22.193], [3.412, 2.612, 20.0], [5.973, 5.274, 14.241], [8.829, 9.59, 20.057], [9.66, 2.652, 18.009], [7.133, 6.045, 16.459], [6.486, 4.368, 23.299], [2.209, 10.168, 16.543], [9.083, 9.624, 22.212], [2.715, 7.872, 21.916], [4.776, 2.531, 18.354], [5.272, 3.369, 16.436], [7.991, 6.073, 19.86], [3.548, 8.841, 17.202], [1.587, 4.589, 19.558], [8.37, 9.296, 15.133], [6.292, 9.795, 20.026], [2.02, 7.62, 13.075], [7.961, 3.317, 15.093], [9.881, 9.828, 14.527], [0.449, 2.08, 10.479], [9.358, 4.166, 12.631], [1.154, 2.574, 13.107], [9.427, 1.017, 14.083], [6.825, 7.816, 14.198], [5.241, 4.546, 18.833], [2.952, 3.485, 14.827], [7.177, 0.862, 15.662], [4.375, 6.437, 17.07], [6.72, 4.382, 15.774], [5.522, 9.93, 14.572]]}, "structure_after_r2SCAN": {"cell_angstrom": [10.5, 10.5, 29.0], "elements": "O Si O O O O O O Si Si O O O Si O O O Si O O Si O O O Si Si O Si Si Si Si O O O O O O Si Si O Si O Si O O O O O Si Si O O O Si O O O Si O O Si O Si O O Si Si O O O O O Hf O O O Hf O O O O O O O O O Hf O Hf O O O O O O O Hf O O O O O Hf O Hf O O O Hf O Hf Hf Hf O O O Hf O Hf Hf O O O Hf Hf O Hf O Hf O O Hf O O O Hf O Hf Hf Hf O Hf O O O Sr O O Sr O Ti O O O O Sr O Sr Sr Sr Ti O", "tags": "110000110001111101010001101100011000100010010101110001001001010101101000212111222211222212122122111221111212222212121111211221222122111112122111111111111111111111", "positions_angstrom": [[1.065, 4.586, 11.092], [0.817, 1.038, 9.344], [7.84, 9.416, 5.734], [8.157, 5.403, 7.523], [1.144, 0.239, 5.981], [3.814, 4.537, 5.721], [5.194, 6.037, 10.091], [6.619, 0.855, 9.844], [5.002, 1.686, 6.256], [2.759, 5.348, 6.684], [5.724, 2.92, 5.51], [5.906, 8.717, 10.368], [4.184, 10.435, 9.545], [3.088, 9.753, 10.518], [4.239, 4.478, 12.386], [4.943, 7.144, 12.301], [7.448, 3.324, 9.032], [10.046, 5.169, 11.296], [1.737, 1.59, 8.103], [3.31, 9.929, 12.09], [8.158, 5.497, 5.896], [0.932, 2.723, 5.783], [3.029, 6.828, 6.102], [9.26, 5.056, 9.87], [0.449, 6.053, 16.006], [9.995, 9.21, 8.786], [9.761, 8.646, 10.242], [1.375, 3.04, 11.465], [6.322, 9.556, 6.3], [4.019, 7.942, 6.718], [8.679, 4.283, 8.574], [2.9, 2.644, 11.122], [10.369, 6.704, 11.763], [1.177, 5.092, 6.583], [6.14, 9.698, 7.918], [0.122, 8.522, 5.738], [10.237, 9.055, 12.81], [4.744, 5.787, 8.58], [5.435, 4.437, 5.965], [9.903, 0.354, 8.836], [4.766, 5.773, 13.214], [5.652, 0.36, 5.64], [0.051, 3.935, 6.361], [3.641, 6.255, 14.262], [9.838, 3.474, 7.755], [4.838, 1.944, 12.77], [8.956, 8.503, 7.774], [1.662, 10.38, 10.144], [9.437, 8.084, 11.733], [6.2, 2.307, 9.198], [4.578, 7.365, 8.155], [5.369, 8.294, 5.886], [9.338, 4.465, 5.407], [4.866, 7.526, 10.721], [8.583, 6.984, 5.496], [2.973, 9.179, 6.627], [7.945, 7.819, 12.066], [1.333, 9.26, 6.585], [5.412, 1.902, 7.802], [5.271, 3.068, 10.292], [9.041, 8.372, 6.152], [3.326, 8.09, 10.45], [1.845, 1.586, 6.483], [9.894, 7.267, 15.733], [5.596, 4.886, 7.527], [4.387, 3.003, 11.648], [5.759, 10.041, 9.426], [3.397, 1.702, 6.074], [10.749, 2.748, 15.995], [3.217, 5.222, 8.267], [0.969, 8.95, 8.141], [6.674, 5.241, 5.266], [6.223, 8.787, 22.876], [2.0, 10.007, 14.457], [10.18, 7.048, 23.25], [7.835, 8.948, 17.584], [9.89, 3.346, 14.098], [3.03, 1.89, 17.689], [2.121, 10.544, 23.297], [4.926, 10.536, 23.246], [2.44, 5.289, 21.473], [10.22, 5.3, 21.287], [0.516, 3.273, 18.765], [10.088, 5.374, 17.282], [2.122, 7.038, 23.291], [7.696, 1.79, 21.486], [6.222, 1.787, 22.873], [7.368, 10.54, 23.303], [8.595, 6.997, 17.301], [10.227, 1.791, 21.29], [10.133, 8.026, 18.34], [10.172, 3.551, 23.241], [2.446, 1.789, 21.482], [3.211, 10.733, 19.725], [4.977, 8.781, 21.288], [7.698, 8.794, 21.492], [4.414, 10.53, 18.204], [5.672, 1.605, 17.572], [1.928, 6.183, 16.66], [4.969, 5.286, 21.28], [2.116, 3.543, 23.292], [5.922, 3.243, 19.439], [7.257, 1.709, 19.16], [0.851, 11.013, 18.283], [3.769, 0.455, 13.774], [10.228, 8.805, 21.297], [3.088, 1.734, 15.14], [7.692, 5.295, 21.48], [3.56, 7.038, 21.763], [7.363, 3.54, 23.292], [8.81, 7.044, 21.776], [0.972, 5.292, 22.87], [6.869, 8.884, 19.354], [4.975, 1.783, 21.285], [5.182, 8.625, 18.362], [4.925, 7.032, 23.242], [9.72, 9.896, 17.973], [8.448, 1.6, 17.536], [1.842, 1.888, 19.358], [6.756, 5.087, 19.369], [4.921, 3.539, 23.239], [0.489, 5.118, 14.69], [-0.107, 10.244, 16.051], [0.978, 8.794, 22.88], [0.973, 1.793, 22.875], [7.67, 4.907, 17.578], [3.562, 10.54, 21.769], [7.368, 7.037, 23.301], [8.806, 3.544, 21.767], [8.404, 3.509, 19.627], [10.178, 10.552, 23.261], [3.556, 3.54, 21.762], [3.152, 3.54, 19.619], [6.175, 5.454, 13.931], [8.571, 10.469, 19.653], [9.514, 3.354, 17.449], [6.908, 6.752, 16.075], [6.218, 5.288, 22.868], [1.835, 11.059, 16.223], [8.814, 10.544, 21.781], [2.447, 8.792, 21.485], [4.544, 3.373, 18.019], [5.18, 4.048, 16.129], [7.733, 6.949, 19.474], [3.122, 9.711, 16.929], [1.22, 5.549, 19.115], [8.166, 9.748, 14.719], [6.043, 10.667, 19.616], [1.926, 7.926, 13.095], [8.168, 3.746, 15.32], [9.743, 10.21, 14.266], [0.456, 2.147, 10.457], [9.302, 4.32, 12.443], [1.139, 2.848, 13.056], [9.281, 1.442, 13.893], [6.702, 8.124, 13.948], [5.018, 5.406, 18.416], [2.666, 4.011, 14.823], [6.963, 1.278, 15.28], [4.134, 7.274, 16.655], [6.737, 4.918, 15.676], [5.23, 10.064, 14.62]]}, "run_times": ["melt and quench of 2 cells with the learned potential PET-MAD, 64 runs (162 atoms): 2,042 to 5,028 s each on 4 vCPUs (AMD EPYC, Intel Xeon).", "r²SCAN relaxation, 128 runs (162 atoms): 118 to 1,230 s each on 16 vCPUs (AMD EPYC, Intel Xeon).", "HSE06 single point, 4 runs (162 atoms): 370 to 527 s each on 16 vCPUs (AMD EPYC)."]}